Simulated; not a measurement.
{"formula": "AgGaGeSe4", "space_group": "I-4", "property": "band gap", "method": {"name": "HSE06, without phonons or spin–orbit coupling, but for the values that name the coupling", "program": "dft", "known_error": "In our tests on 80 compounds of Cu or Ag, HSE06 missed the measured gap by 0.35 eV on average, and was usually too narrow."}, "values": {"band_gap_eV": 2.22, "gap_type": "direct", "valence_top_at": "Γ", "conduction_bottom_at": "Γ", "least_direct_gap_eV": 2.22, "band_gap_with_spin_orbit_eV": 2.12}, "measured": ["Measured on Ag0.5Ga0.5Ge0.5Se2 (alloy, I-42d): band gap 1.85 eV (optical absorption).", "Measured on Ag0.5Ga0.5Ge0.5Se2 (alloy, I-42d): band gap 2.01 eV (UV-Vis diffuse reflectance).", "Measured on AgGaGeSe4 (tetragonal): band gap 2.27 eV.", "Measured on Ag0.5Ga0.5Ge0.5Se2 (alloy, I-42d): band gap 1.86 eV."], "structure": {"cell": {"a": 5.765, "c": 10.458}, "sites": [["Ag", "2a", 0, 0, 0], ["Ga", "2c", 0, 0.5, 0.25], ["Ge", "2b", 0, 0, 0.5], ["Se", "8g", 0.2207, 0.2409, 0.6383]], "relaxed_in": "r²SCAN+rVV10", "starting_structure": "a calculated one, made by putting other elements into a structure from the Materials Project or the Crystallography Open Database and relaxing it with the learned potential PET-OMat"}, "ground_state": {"method": "r²SCAN+rVV10", "program": "dft", "energy_above_hull_meV_per_atom": 0, "band_gap_eV": 1.66, "magnetic_order": "none"}, "notes_on_the_results": {"notes": ["The gap with spin–orbit coupling is HSE06's, less the 0.10 eV that the coupling takes from the gap in r²SCAN on this structure."]}, "run_times": {"this_property": ["HSE06 single point with band energies (7 atoms, 4×4×4 k-mesh, bands at 1 k-point): 32 s on 16 vCPUs (AMD EPYC).", "r²SCAN single point, 2 runs (7 atoms): 10 s (4×4×4 k-mesh) and 19 s (245 k-points) on 4 vCPUs (AMD EPYC).", "r²SCAN single point with band energies, 3 runs (7 atoms, 4×4×4 k-mesh): from 12 s (bands at 13 k-points) to 22 s (bands at 62 k-points) on 4 vCPUs (AMD EPYC), summing to 46 s.", "r²SCAN+SOC single point with band energies (7 atoms, 4×4×4 k-mesh, with a search for the band edges over many further k-points): 27 s on 16 vCPUs (AMD EPYC).", "Together these used 21 vCPU-minutes.", "Of these, the runs added for a study of the band edges with spin–orbit coupling (methods run: r²SCAN, r²SCAN+SOC) used 12 vCPU-minutes.", "A calculation may also rest on runs that weren't added for it."]}}